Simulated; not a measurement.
{"material": "amorphous Ge₁₄Si₆Te₆₁Se₁₉", "family": "selector and phase-change alloys", "design": {"base": "Te", "second": "Si", "second_percent": 6, "third": "Se", "third_percent": 19, "fourth": "Ge", "fourth_percent": 14}, "nominal_atomic_percent": {"Ge": 14.0, "Se": 19.0, "Si": 6.0, "Te": 61.0}, "method": "One cell of this glass, which learned potentials quenched from the melt and DFT then relaxed. One cell's values scatter about the glass's. The melts were cooled under a load, which was chosen to bring six trial glasses near their measured densities. So fast a quench leaves more disorder than a real glass has, and the composition may really crystallise or unmix. VASP then calculated the cells in r²SCAN+rVV10 at one k-point, without spin. A cell counts as relaxed if no force is over 0.15 eV/Å. A learned potential proposes how the ions follow a strain or a field, and directions in which it slides are pinned. That can leave one cell's modulus a fifth too high. The moduli are Voigt's averages, an upper bound. Neighbours are counted within 0.4 Å of the sum of their covalent radii but not across four-membered rings, and their means are over the atoms. The mean bond length averages each kind of bond's median. The formation energy is from the elements' crystals and molecules, whose runs had their own cutoff and k-meshes, with no correction. The electrons' responses are plain r²SCAN's. The spectrum is of independent electrons on a finer mesh, with the empty bands raised by HSE06's shift. Tauc's line is fitted where α is 100,000 to 400,000 per cm. The index is at 1550 nm, from that spectrum alone. The index leaves out the defects' absorption, below the Tauc gap or under 0.25 eV in r²SCAN. A nearly gapless cell's index can be a fifth from the others'.", "check_against_measurements": {"summary": "Against measurements on chalcogenide films and glasses, this method's mean error, and its root-mean-square error in a change, were: density 3% low and 4% (32 cases, and 1 with no value); Young's modulus 14% low and 20% (32 cases); index 7% high and 11% (18 cases); dielectric constant κ 4% high and 24% (8 cases, and 2 with no value); Tauc gap 22% low and 29% (27 cases). Over amorphous materials of all sorts, they were 1% high and 2% for 50 bond lengths, and 1% high and 13% for 53 coordination numbers. Between like materials the Tauc gap did no better than predicting no change. There were too few cases to judge dielectric constant κ. No formation energy or thermal conductivity was compared.", "properties": {"density": {"bar": "met", "least_change_taken_as_resolved": "10%"}, "Young's modulus": {"bar": "missed, with an error in a change of 20%, against a bar of 13% and 44% for predicting no change", "least_change_taken_as_resolved": "22%"}, "refractive index": {"bar": "missed, with an error in a change of 11%, against a bar of 3.5% and 22% for predicting no change", "least_change_taken_as_resolved": "13%"}, "mean bond length": {"bar": "missed, with an error in a change of 2.7% among films, against a bar of 2% and 22% for predicting no change", "least_change_taken_as_resolved": "4%"}, "mean coordination number": {"bar": "missed, with an error in a change of 13% (15% among films), against a bar of 10% and 69% for predicting no change", "least_change_taken_as_resolved": "17%"}}, "failed": {"Tauc gap, between like materials": "an error in a change of 29%, against a bar of 9% and 24% for predicting no change"}}, "atoms_in_the_cell": {"Ge": 14, "Se": 19, "Si": 6, "Te": 61}, "density_g_per_cm3": 5.043, "youngs_modulus_gpa": 18.126, "mean_coordination": 2.44, "mean_bond_length_angstrom": 2.595, "formation_energy_ev_per_atom": -0.024, "refractive_index": 3.863, "tauc_gap_ev": 0.78, "bulk_modulus_gpa": 13.487, "shear_modulus_gpa": 7.103, "hse06_gap_between_levels_at_gamma_ev": 0.43, "failures": ["It gave no response to a field. The electrons didn't reach self-consistency."], "structure_from_the_learned_potential": {"cubic_cell_side_angstrom": 15.126, "positions_angstrom": {"Ge": [[11.206, 1.779, 3.112], [0.019, 12.347, 3.434], [14.316, 13.784, 12.748], [3.564, 3.804, 9.82], [8.828, 3.204, 0.821], [8.267, 10.664, 8.978], [1.015, 6.731, 11.514], [0.118, 4.263, 14.562], [1.511, 0.723, 14.566], [9.331, 14.403, 2.282], [8.144, 0.999, 13.08], [2.65, 13.98, 0.675], [5.872, 9.26, 6.448], [9.019, 13.537, 11.283]], "Se": [[1.021, 12.248, 12.651], [0.735, 5.74, 9.176], [2.478, 0.659, 12.374], [7.266, 15.105, 1.242], [11.012, 0.486, 1.1], [4.329, 5.568, 8.406], [6.542, 14.066, 4.719], [2.508, 8.319, 6.903], [6.932, 14.529, 11.723], [14.321, 0.261, 14.518], [5.43, 2.342, 9.944], [12.913, 13.202, 3.444], [10.285, 3.921, 2.738], [5.472, 11.77, 2.289], [1.007, 14.163, 4.612], [13.198, 14.834, 6.894], [3.786, 15.112, 2.445], [2.692, 8.382, 10.559], [4.274, 13.076, 14.292]], "Si": [[2.591, 7.008, 8.779], [5.782, 14.015, 2.56], [6.439, 3.45, 11.703], [2.917, 13.56, 12.495], [6.062, 11.833, 4.508], [13.934, 14.818, 4.725]], "Te": [[13.738, 1.985, 3.684], [6.298, 4.103, 1.765], [7.669, 9.042, 14.344], [9.102, 5.508, 14.488], [13.796, 9.05, 10.821], [10.632, 9.778, 8.314], [5.786, 5.836, 11.952], [5.456, 9.571, 12.762], [1.917, 2.896, 0.796], [9.277, 5.237, 8.777], [4.476, 7.277, 5.518], [2.008, 13.356, 8.838], [0.566, 6.815, 14.915], [8.909, 10.952, 11.5], [4.145, 12.764, 10.454], [13.122, 9.899, 0.629], [6.66, 6.875, 0.976], [3.089, 4.719, 12.241], [11.138, 7.867, 14.917], [1.742, 8.539, 2.988], [14.257, 9.012, 8.065], [10.415, 14.382, 13.372], [0.182, 10.08, 4.765], [2.866, 0.497, 7.471], [7.85, 10.058, 4.913], [9.643, 2.892, 6.906], [0.726, 5.996, 3.301], [9.918, 8.14, 2.274], [11.174, 11.384, 6.161], [6.436, 8.812, 8.964], [13.213, 6.416, 7.304], [12.342, 12.176, 13.16], [12.815, 3.535, 9.711], [14.275, 14.822, 10.36], [9.75, 0.273, 4.665], [6.12, 3.411, 5.857], [3.614, 2.94, 4.767], [7.531, 12.946, 8.019], [0.161, 3.539, 12.127], [8.585, 11.719, 14.674], [12.95, 4.181, 0.671], [11.353, 6.835, 5.317], [9.837, 14.203, 8.908], [12.362, 3.177, 6.989], [7.037, 5.39, 4.173], [3.556, 9.542, 14.721], [12.221, 6.899, 11.533], [1.644, 4.715, 5.617], [8.885, 2.946, 11.302], [3.396, 6.86, 0.211], [13.536, 12.271, 7.285], [4.337, 11.357, 6.238], [11.949, 1.148, 10.747], [12.413, 9.144, 3.213], [9.643, 11.821, 2.107], [1.553, 2.599, 8.657], [1.041, 11.94, 1.098], [11.267, 3.85, 13.588], [9.61, 7.439, 10.814], [5.952, 2.275, 13.893], [8.882, 6.962, 6.697]]}}, "structure_relaxed_by_dft": {"cubic_cell_side_angstrom": 15.107, "positions_angstrom": {"Ge": [[11.143, 1.769, 3.167], [0.075, 12.334, 3.529], [14.411, 13.526, 12.303], [3.642, 3.886, 9.86], [8.876, 3.246, 0.897], [8.179, 10.67, 8.79], [1.381, 7.058, 11.716], [0.018, 4.095, 14.44], [1.378, 0.521, 14.384], [9.188, 14.482, 2.312], [8.231, 1.107, 13.421], [2.592, 13.911, 0.608], [5.867, 9.097, 6.234], [8.949, 13.594, 11.236]], "Se": [[1.153, 12.047, 12.531], [0.951, 5.92, 9.477], [2.484, 0.533, 12.266], [7.164, 0.06, 1.197], [10.919, 0.531, 1.133], [4.447, 5.609, 8.408], [6.447, 14.006, 4.628], [2.521, 8.338, 6.883], [6.998, 14.683, 11.968], [14.185, 15.061, 14.14], [5.447, 2.348, 9.954], [12.91, 13.128, 3.472], [10.204, 3.928, 2.901], [5.439, 11.754, 2.139], [0.949, 14.152, 4.788], [12.87, 14.957, 6.826], [3.687, 0.008, 2.364], [2.981, 8.596, 10.523], [4.258, 12.957, 14.282]], "Si": [[2.789, 7.141, 8.803], [5.677, 13.995, 2.473], [6.472, 3.46, 11.696], [3.004, 13.426, 12.412], [6.066, 11.75, 4.351], [13.849, 14.778, 4.773]], "Te": [[13.691, 1.956, 3.718], [6.239, 4.001, 1.696], [7.578, 9.143, 14.487], [9.028, 5.565, 14.531], [14.114, 9.048, 11.231], [10.583, 9.81, 8.108], [5.888, 5.867, 11.984], [5.359, 9.424, 12.844], [1.733, 2.663, 0.688], [9.396, 5.485, 9.529], [4.356, 7.152, 5.392], [2.257, 13.305, 8.791], [0.398, 6.58, 15.098], [8.592, 11.003, 11.359], [4.397, 12.766, 10.437], [13.024, 9.909, 0.493], [6.599, 6.756, 1.01], [3.234, 4.76, 12.329], [11.163, 7.845, 14.801], [1.563, 8.521, 3.031], [14.479, 9.306, 8.482], [10.724, 14.097, 13.114], [0.063, 10.072, 4.851], [2.874, 0.581, 7.494], [7.807, 9.933, 4.671], [9.104, 3.987, 6.753], [0.252, 6.127, 3.553], [10.214, 7.66, 2.264], [11.439, 11.338, 5.978], [6.508, 8.677, 8.735], [13.836, 6.732, 7.646], [12.358, 11.907, 12.224], [12.759, 3.405, 9.293], [14.567, 14.774, 9.998], [9.639, 0.281, 4.698], [5.358, 3.022, 5.63], [2.906, 3.03, 4.426], [7.436, 12.973, 7.876], [0.184, 3.584, 11.976], [8.805, 11.716, 14.687], [12.849, 4.037, 0.596], [11.98, 6.931, 5.524], [9.724, 14.232, 8.833], [11.733, 3.165, 6.754], [6.625, 5.102, 4.292], [3.391, 9.35, 14.728], [12.6, 6.62, 12.01], [1.226, 4.787, 5.8], [8.906, 2.954, 11.198], [3.201, 6.717, 0.487], [13.31, 12.567, 7.715], [4.344, 11.214, 6.075], [12.147, 1.003, 10.557], [12.356, 9.275, 3.097], [9.553, 11.918, 2.217], [1.604, 2.704, 8.698], [1.106, 11.839, 1.222], [11.288, 4.009, 13.401], [10.08, 7.557, 11.287], [5.841, 2.349, 13.894], [9.525, 6.931, 6.873]]}}, "run_times": ["melt and quench on a learned NEP in LAMMPS, and an anneal on PET-MAD-S 1.6, 6 runs (100 atoms): 880 to 947 s each on 4 vCPUs (AMD EPYC).", "r²SCAN+rVV10 relaxation in VASP, 6 runs (100 atoms): 1,023 to 2,242 s each on 16 vCPUs (AMD EPYC, Intel Xeon).", "r²SCAN response to a field in VASP, with no result, 3 runs: 132 to 11,059 s each on 16 vCPUs (AMD EPYC, Intel Xeon).", "r²SCAN+rVV10 elastic constants in VASP, 6 runs (100 atoms): 1,090 to 1,569 s each on 16 vCPUs (AMD EPYC, Intel Xeon).", "HSE06 levels in VASP, 4 runs (100 atoms): 172 to 568 s each on 16 vCPUs (AMD EPYC).", "r²SCAN optical spectrum in VASP, 4 runs (100 atoms): 577 to 872 s each on 16 vCPUs (AMD EPYC, Intel Xeon).", "r²SCAN response to a field in VASP (100 atoms): 2,396 s on 16 vCPUs (Intel Xeon).", "r²SCAN+rVV10 force constants in VASP (100 atoms): 777 s on 16 vCPUs (AMD EPYC)."]}